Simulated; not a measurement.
{"pair": "Be–V", "atomic_numbers": [4, 23], "series": ["Short-range repulsion between Be and another atom", "Short-range repulsion between V and another atom"], "about": "The energy of two neutral atoms as they're pushed together, over that of the separate atoms in the same method. It sets how an ion scatters and slows in plasma etching, sputtering and implantation. Each value is that of the lowest electronic state found with the nuclei at rest. A real collision can be too fast to stay in that state, and can eject electrons, and in a solid the neighbours change the last few eV.", "method": "All-electron calculations in PySCF, spin-unrestricted, with scalar relativity (spin-free X2C), Gaussian nuclei, density fitting and no spin–orbit coupling. The basis is Dyall's uncontracted all-electron triple-zeta one, to which we added even-tempered diffuse functions, and d and f functions in its gaps. It has no counterpoise correction. Of the functionals, r²SCAN is the main one, and only ωB97M-V has a term for dispersion.", "search": "At each distance r²SCAN searched the spins and the numbers of filled σ, π, δ and φ orbitals, in the like double-zeta basis, with real orbitals and the symmetry C2v. It moved one electron at a time, tried the neighbouring distances' configurations and orbitals, and tried opposite spins on the two atoms. The other methods ranked up to twelve of its configurations within 2 eV of its lowest, in that basis. Its own lowest few and each of theirs were then run in the triple-zeta basis, where each method gives its lowest. They all start from r²SCAN's orbitals, so they can miss a state that it puts higher or lacks, as where Hartree–Fock would part the two spins further, or slide into another of the same symmetry. No solution's stability was tested, so one may be a saddle point, and too high. For each free atom, up to eight within 2 eV were run in every method. A d-block atom was also run from every high-spin filling of its s and d orbitals, and of their hybrids. Under about 100 eV, Hartree–Fock then made a like search of its own for the pair, and gives the lower of its two results. MP2 and CCSD(T) weren't run on that search's states.", "correlated_methods": "CCSD(T) is unrestricted MP2 in the triple-zeta basis, plus the difference between CCSD(T) and MP2 in the double-zeta one, without its highest empty orbitals. For the pair it's the lowest over the configurations that are lowest in r²SCAN, ωB97M-V or MP2. A run with an amplitude over 0.6 has broken down, and isn't counted, for the pair or for an atom. CCSD(T) also needs the same Hartree–Fock determinant in both bases. So under 100 eV it isn't given where a jump in the difference between their MP2 correlation energies suggests otherwise, as at about 0.2% of points. MP2 and CCSD(T) correlate all 27 electrons.", "formulas": "ZBL, Kr–C and Molière aren't calculations of this pair. They're the general screened Coulomb formulas that simulators of sputtering and implantation use, with the last two on Firsov's screening length, as in SDTrimSP's manual (Mutzke et al., report IPP 2019-02).", "numerical_checks": "A sample of 89 pairs was searched again, about twice as widely. Atoms with open d shells are the hardest to search, and there is one such atom in 39 of those pairs, and two in 14. Of the sample's 1845 distances, the second search was over 0.05 eV lower at 5 (at worst by 0.08 eV, for Mg–La at 2.2 Å, or 4% of its energy of 2.11 eV), and the first at 4 (at worst by 0.12 eV, for Br–Zr at 2 Å, or 7.1% of its energy of -1.67 eV). At 24 test geometries of 12 pairs, a much finer grid, exact integrals on the same density, and dropping fewer nearly dependent functions each moved r²SCAN's repulsion by at most 0.004 eV, and at most 0.7%.", "lab_check": "This sort of pair hasn't been checked against measurements, which we have only for pairs of noble gases. Pairs of noble gases missed our check against 26 curves of 14 pairs, which were fitted to the scattering of fast beams between 1954 and 1974, and mostly come from one review (Leonas, Sov. Phys. Usp. 15, 266 (1973)). At the middles of those curves, from 0.4 to 78 eV, r²SCAN's closest approach is off by a mean 5.4% (the mark was 5%, the signed mean is +3.7% and the worst 13%), CCSD(T)'s by 5.4% and the ZBL formula's by 9.7%. In its changes between pairs, of a mean 0.61 Å, r²SCAN is off by 21% (the mark was a third), with the right sign in 219 of the 222 over 0.1 Å.", "doubts": ["CCSD(T) puts the free V atom's configuration that is lowest in r²SCAN 0.3 eV over another. So the two methods' curves end in unlike atoms, and r²SCAN's last few eV are less sure, as are the formulas' errors against them.", "Some of these results are doubtful; see the notes after them."], "free_atoms_in_r²SCAN": {"Be": {"spin": 0, "highest_filled_level_eV": -5.75}, "V": {"spin": 5, "highest_filled_level_eV": -2.8, "spin_in_other_methods": {"ωB97M-V": 3, "Hartree–Fock": 3, "CCSD(T)": 3}}}, "energies_eV": [{"distance_Å": 0.07, "r²SCAN": 11606.3, "LDA": 11601.2, "PBE0": 11605.8, "ωB97M-V": 11607.9, "Hartree–Fock": 11614.4, "MP2": 11605.4, "CCSD(T)": 11607.7, "ZBL": 11412.0, "Kr–C": 11756.2, "Molière": 11186.3}, {"distance_Å": 0.1, "r²SCAN": 6850.3, "LDA": 6844.7, "PBE0": 6849.6, "ωB97M-V": 6851.2, "Hartree–Fock": 6857.6, "MP2": 6848.9, "CCSD(T)": 6851.2, "ZBL": 6703.0, "Kr–C": 6921.3, "Molière": 6605.1}, {"distance_Å": 0.125, "r²SCAN": 4821.3, "LDA": 4815.2, "PBE0": 4820.6, "ωB97M-V": 4822.2, "Hartree–Fock": 4828.7, "MP2": 4820.2, "CCSD(T)": 4822.5, "ZBL": 4684.4, "Kr–C": 4847.0, "Molière": 4634.9}, {"distance_Å": 0.15, "r²SCAN": 3568.3, "LDA": 3561.9, "PBE0": 3567.7, "ωB97M-V": 3569.3, "Hartree–Fock": 3575.6, "MP2": 3567.8, "CCSD(T)": 3569.9, "ZBL": 3435.3, "Kr–C": 3566.1, "Molière": 3414.9}, {"distance_Å": 0.2, "r²SCAN": 2126.8, "LDA": 2121.0, "PBE0": 2126.5, "ωB97M-V": 2127.6, "Hartree–Fock": 2134.1, "MP2": 2127.0, "CCSD(T)": 2128.8, "ZBL": 2027.5, "Kr–C": 2127.4, "Molière": 2044.2}, {"distance_Å": 0.25, "r²SCAN": 1345.4, "LDA": 1340.5, "PBE0": 1344.9, "ωB97M-V": 1345.6, "Hartree–Fock": 1350.4, "MP2": 1345.0, "CCSD(T)": 1346.1, "ZBL": 1296.8, "Kr–C": 1381.3, "Molière": 1337.3}, {"distance_Å": 0.3, "r²SCAN": 887.1, "LDA": 882.9, "PBE0": 886.7, "ωB97M-V": 887.2, "Hartree–Fock": 891.3, "MP2": 886.4, "CCSD(T)": 887.4, "ZBL": 874.8, "Kr–C": 947.8, "Molière": 930.0}, {"distance_Å": 0.35, "r²SCAN": 608.2, "LDA": 604.3, "PBE0": 607.9, "ωB97M-V": 608.3, "Hartree–Fock": 612.2, "MP2": 607.5, "CCSD(T)": 608.4, "ZBL": 613.5, "Kr–C": 675.9, "Molière": 676.3}, {"distance_Å": 0.4, "r²SCAN": 433.1, "LDA": 429.2, "PBE0": 432.7, "ωB97M-V": 433.1, "Hartree–Fock": 436.9, "MP2": 432.3, "CCSD(T)": 433.2, "ZBL": 443.4, "Kr–C": 496.1, "Molière": 508.6}, {"distance_Å": 0.45, "r²SCAN": 319.1, "LDA": 315.4, "PBE0": 318.8, "ωB97M-V": 319.1, "Hartree–Fock": 323.0, "MP2": 318.4, "CCSD(T)": 319.4, "ZBL": 328.4, "Kr–C": 372.4, "Molière": 392.3}, {"distance_Å": 0.5, "r²SCAN": 241.6, "LDA": 238.1, "PBE0": 241.4, "ωB97M-V": 241.7, "Hartree–Fock": 245.8, "MP2": 241.2, "CCSD(T)": 242.1, "ZBL": 248.2, "Kr–C": 284.7, "Molière": 308.7}, {"distance_Å": 0.6, "r²SCAN": 144.5, "LDA": 141.3, "PBE0": 144.3, "ωB97M-V": 144.6, "Hartree–Fock": 149.0, "MP2": 144.4, "CCSD(T)": 145.4, "ZBL": 148.8, "Kr–C": 173.7, "Molière": 199.6}, {"distance_Å": 0.7, "r²SCAN": 86.41, "LDA": 83.63, "PBE0": 86.33, "ωB97M-V": 86.43, "Hartree–Fock": 90.72, "MP2": 86.35, "CCSD(T)": 87.26, "ZBL": 93.82, "Kr–C": 111.0, "Molière": 134.3}, {"distance_Å": 0.8, "r²SCAN": 51.05, "LDA": 48.59, "PBE0": 50.99, "ωB97M-V": 50.99, "Hartree–Fock": 55.07, "MP2": 50.92, "CCSD(T)": 51.76, "ZBL": 61.44, "Kr–C": 73.45, "Molière": 92.82}, {"distance_Å": 0.9, "r²SCAN": 30.33, "LDA": 28.11, "PBE0": 30.32, "ωB97M-V": 30.25, "Hartree–Fock": 34.2, "MP2": 30.18, "CCSD(T)": 30.94, "ZBL": 41.43, "Kr–C": 50.03, "Molière": 65.37}, {"distance_Å": 1.0, "r²SCAN": 18.55, "LDA": 16.54, "PBE0": 18.6, "ωB97M-V": 18.48, "Hartree–Fock": 22.35, "MP2": 18.42, "CCSD(T)": 19.09, "ZBL": 28.59, "Kr–C": 34.88, "Molière": 46.68}, {"distance_Å": 1.1, "r²SCAN": 11.96, "LDA": 10.14, "PBE0": 12.07, "ωB97M-V": 11.92, "Hartree–Fock": 15.68, "MP2": 11.93, "CCSD(T)": 12.44, "ZBL": 20.12, "Kr–C": 24.79, "Molière": 33.7}, {"distance_Å": 1.2, "r²SCAN": 8.278, "LDA": 6.67, "PBE0": 8.418, "ωB97M-V": 8.25, "Hartree–Fock": 11.8, "MP2": 8.731, "CCSD(T)": 8.758, "ZBL": 14.38, "Kr–C": 17.89, "Molière": 24.54}, {"distance_Å": 1.3, "r²SCAN": 6.061, "LDA": 4.575, "PBE0": 6.179, "ωB97M-V": 6.088, "Hartree–Fock": 8.694, "MP2": 5.753, "CCSD(T)": 6.274, "ZBL": 10.43, "Kr–C": 13.08, "Molière": 18.0}, {"distance_Å": 1.4, "r²SCAN": 4.076, "LDA": 3.029, "PBE0": 4.265, "ωB97M-V": 4.37, "Hartree–Fock": 6.445, "MP2": 4.496, "CCSD(T)": 4.724, "ZBL": 7.655, "Kr–C": 9.661, "Molière": 13.28}, {"distance_Å": 1.5, "r²SCAN": 2.636, "LDA": 1.794, "PBE0": 2.887, "ωB97M-V": 3.039, "Hartree–Fock": 4.873, "MP2": 2.686, "CCSD(T)": 3.345, "ZBL": 5.684, "Kr–C": 7.2, "Molière": 9.852}, {"distance_Å": 1.6, "r²SCAN": 1.495, "LDA": 0.712, "PBE0": 1.755, "ωB97M-V": 1.933, "Hartree–Fock": 3.756, "MP2": 1.947, "CCSD(T)": 2.26, "ZBL": 4.264, "Kr–C": 5.405, "Molière": 7.34}, {"distance_Å": 1.8, "r²SCAN": 0.131, "LDA": -0.68, "PBE0": 0.409, "ωB97M-V": 0.625, "Hartree–Fock": 2.102, "MP2": 0.499, "CCSD(T)": 0.754, "ZBL": 2.469, "Kr–C": 3.099, "Molière": 4.121}, {"distance_Å": 2.0, "r²SCAN": -0.683, "LDA": -1.307, "PBE0": -0.502, "ωB97M-V": -0.205, "Hartree–Fock": 1.104, "MP2": -0.286, "CCSD(T)": -0.106, "ZBL": 1.48, "Kr–C": 1.809, "Molière": 2.342}], "closest_approach": {"about": "The turning point of a head-on collision with that energy in the centre-of-mass frame, by interpolating each method's energies.", "values": [{"energy_eV": 1, "distance_Å": {"r²SCAN": 1.659, "LDA": 1.571, "PBE0": 1.7, "ωB97M-V": 1.734, "MP2": 1.721, "CCSD(T)": 1.761, "ZBL": 2.162, "Kr–C": 2.226, "Molière": 2.308}, "formulas'_errors_in_%_of_r²SCAN's_distance": {"ZBL": 30.3, "Kr–C": 34.2, "Molière": 39.1}, "of_the_methods_but_Hartree–Fock": {"spread_in_%_of_r²SCAN's_distance": 11.5, "against_ZBL": "all stop the atoms closer together"}}, {"energy_eV": 3, "distance_Å": {"r²SCAN": 1.472, "LDA": 1.402, "PBE0": 1.491, "ωB97M-V": 1.503, "Hartree–Fock": 1.68, "MP2": 1.477, "CCSD(T)": 1.53, "ZBL": 1.727, "Kr–C": 1.812, "Molière": 1.912}, "formulas'_errors_in_%_of_r²SCAN's_distance": {"ZBL": 17.3, "Kr–C": 23.1, "Molière": 29.9}, "of_the_methods_but_Hartree–Fock": {"spread_in_%_of_r²SCAN's_distance": 8.7, "against_ZBL": "all stop the atoms closer together"}}, {"energy_eV": 10, "distance_Å": {"r²SCAN": 1.147, "LDA": 1.103, "PBE0": 1.15, "ωB97M-V": 1.145, "Hartree–Fock": 1.254, "MP2": 1.157, "CCSD(T)": 1.161, "ZBL": 1.313, "Kr–C": 1.388, "Molière": 1.495}, "formulas'_errors_in_%_of_r²SCAN's_distance": {"ZBL": 14.5, "Kr–C": 21.1, "Molière": 30.4}, "of_the_methods_but_Hartree–Fock": {"spread_in_%_of_r²SCAN's_distance": 5.0, "against_ZBL": "all stop the atoms closer together"}}, {"energy_eV": 30, "distance_Å": {"r²SCAN": 0.902, "LDA": 0.888, "PBE0": 0.902, "ωB97M-V": 0.902, "Hartree–Fock": 0.929, "MP2": 0.901, "CCSD(T)": 0.906, "ZBL": 0.987, "Kr–C": 1.043, "Molière": 1.136}, "formulas'_errors_in_%_of_r²SCAN's_distance": {"ZBL": 9.4, "Kr–C": 15.7, "Molière": 26.0}, "of_the_methods_but_Hartree–Fock": {"spread_in_%_of_r²SCAN's_distance": 2.0, "against_ZBL": "all stop the atoms closer together"}}, {"energy_eV": 100, "distance_Å": {"r²SCAN": 0.672, "LDA": 0.666, "PBE0": 0.672, "ωB97M-V": 0.672, "Hartree–Fock": 0.68, "MP2": 0.672, "CCSD(T)": 0.673, "ZBL": 0.686, "Kr–C": 0.724, "Molière": 0.779}, "formulas'_errors_in_%_of_r²SCAN's_distance": {"ZBL": 2.1, "Kr–C": 7.9, "Molière": 16.0}, "of_the_methods_but_Hartree–Fock": {"spread_in_%_of_r²SCAN's_distance": 1.1, "against_ZBL": "all stop the atoms closer together"}}, {"energy_eV": 300, "distance_Å": {"r²SCAN": 0.4608, "LDA": 0.4586, "PBE0": 0.4606, "ωB97M-V": 0.4608, "Hartree–Fock": 0.4631, "MP2": 0.4604, "CCSD(T)": 0.4609, "ZBL": 0.4658, "Kr–C": 0.49, "Molière": 0.506}, "formulas'_errors_in_%_of_r²SCAN's_distance": {"ZBL": 1.1, "Kr–C": 6.3, "Molière": 9.9}, "of_the_methods_but_Hartree–Fock": {"spread_in_%_of_r²SCAN's_distance": 0.5, "against_ZBL": "all stop the atoms closer together"}}, {"energy_eV": 1000, "distance_Å": {"r²SCAN": 0.2851, "LDA": 0.2846, "PBE0": 0.285, "ωB97M-V": 0.2851, "Hartree–Fock": 0.2856, "MP2": 0.285, "CCSD(T)": 0.2851, "ZBL": 0.2824, "Kr–C": 0.2925, "Molière": 0.2894}, "formulas'_errors_in_%_of_r²SCAN's_distance": {"ZBL": -1.0, "Kr–C": 2.6, "Molière": 1.5}, "of_the_methods_but_Hartree–Fock": {"spread_in_%_of_r²SCAN's_distance": 0.2, "against_ZBL": "all stop the atoms farther apart"}}, {"energy_eV": 3000, "distance_Å": {"r²SCAN": 0.1658, "LDA": 0.1656, "PBE0": 0.1658, "ωB97M-V": 0.1658, "Hartree–Fock": 0.166, "MP2": 0.1658, "CCSD(T)": 0.1658, "ZBL": 0.1619, "Kr–C": 0.1656, "Molière": 0.1616}, "formulas'_errors_in_%_of_r²SCAN's_distance": {"ZBL": -2.3, "Kr–C": -0.1, "Molière": -2.5}, "of_the_methods_but_Hartree–Fock": {"spread_in_%_of_r²SCAN's_distance": 0.2, "against_ZBL": "all stop the atoms farther apart"}}]}, "momentum_transfer_cross_section": {"about": "The classical scattering integral of 1 − cos θ over the impact area, at that energy in the centre-of-mass frame, by our own quadrature. A calculated curve counts only where it's positive, so the pair's attraction is left out. The nuclear stopping is the energy that the moving atom loses to one at rest, integrated over the impact area, and so is that area times half its loss in a head-on collision. It's for the elements' mean masses, and leaves out electronic stopping.", "values": [{"energy_eV": 100, "area_Å²": {"r²SCAN": 1.72, "LDA": 1.69, "PBE0": 1.72, "ωB97M-V": 1.72, "MP2": 1.72, "CCSD(T)": 1.73, "ZBL": 1.88, "Kr–C": 2.11, "Molière": 2.48}, "formulas'_errors_in_%_of_r²SCAN's_area": {"ZBL": 9.4, "Kr–C": 22.3, "Molière": 44.2}, "nuclear_stopping": {"Be on V": {"energy_in_the_laboratory_eV": 118, "eV_Å²": {"r²SCAN": 51.8, "ZBL": 56.6}}, "V on Be": {"energy_in_the_laboratory_eV": 665, "eV_Å²": {"r²SCAN": 293.0, "ZBL": 320.0}}}}, {"energy_eV": 300, "area_Å²": {"r²SCAN": 0.897, "LDA": 0.887, "PBE0": 0.896, "ωB97M-V": 0.897, "MP2": 0.896, "CCSD(T)": 0.898, "ZBL": 0.913, "Kr–C": 1.02, "Molière": 1.14}, "formulas'_errors_in_%_of_r²SCAN's_area": {"ZBL": 1.9, "Kr–C": 13.4, "Molière": 26.6}, "nuclear_stopping": {"Be on V": {"energy_in_the_laboratory_eV": 353, "eV_Å²": {"r²SCAN": 80.9, "ZBL": 82.4}}, "V on Be": {"energy_in_the_laboratory_eV": 1996, "eV_Å²": {"r²SCAN": 457.0, "ZBL": 466.0}}}}, {"energy_eV": 1000, "area_Å²": {"r²SCAN": 0.362, "LDA": 0.36, "PBE0": 0.362, "ωB97M-V": 0.362, "MP2": 0.362, "CCSD(T)": 0.362, "ZBL": 0.362, "Kr–C": 0.395, "Molière": 0.403}, "formulas'_errors_in_%_of_r²SCAN's_area": {"ZBL": 0.1, "Kr–C": 9.2, "Molière": 11.3}, "nuclear_stopping": {"Be on V": {"energy_in_the_laboratory_eV": 1177, "eV_Å²": {"r²SCAN": 109.0, "ZBL": 109.0}}, "V on Be": {"energy_in_the_laboratory_eV": 6653, "eV_Å²": {"r²SCAN": 615.0, "ZBL": 616.0}}}}, {"energy_eV": 3000, "area_Å²": {"r²SCAN": 0.138, "LDA": 0.138, "PBE0": 0.138, "ωB97M-V": 0.138, "MP2": 0.138, "CCSD(T)": 0.138, "ZBL": 0.133, "Kr–C": 0.141, "Molière": 0.137}, "formulas'_errors_in_%_of_r²SCAN's_area": {"ZBL": -3.8, "Kr–C": 2.1, "Molière": -1.0}, "nuclear_stopping": {"Be on V": {"energy_in_the_laboratory_eV": 3531, "eV_Å²": {"r²SCAN": 124.0, "ZBL": 120.0}}, "V on Be": {"energy_in_the_laboratory_eV": 19958, "eV_Å²": {"r²SCAN": 703.0, "ZBL": 677.0}}}}]}, "electronic_states": {"about": "In r²SCAN. The screening is the energy as a share of the bare nuclei's repulsion. The spin is the excess of electrons with one spin over those with the other, or 2S. Where S² is well over S(S + 1), the determinant mixes several spin states, and its spin needn't be the true ground state's. Other methods' spins are given where their lowest configuration's differs. A dipole is positive if the second atom's end is. The next configuration's energy is over the lowest's, and is given only where one that was run lies within 1 eV. It has to differ in its numbers of σ, π, δ or φ electrons, or of doubly filled orbitals.", "values": [{"distance_Å": 0.07, "screening": 0.613, "electrons": "13 σ, 12 π, 2 δ", "spin": 3, "S²": 3.75, "highest_filled_level_eV": -4.21, "dipole_D": 1.45, "starts_tried": 19}, {"distance_Å": 0.1, "screening": 0.517, "electrons": "13 σ, 12 π, 2 δ", "spin": 3, "S²": 3.75, "highest_filled_level_eV": -3.97, "dipole_D": 1.42, "starts_tried": 20}, {"distance_Å": 0.125, "screening": 0.455, "electrons": "13 σ, 12 π, 2 δ", "spin": 3, "S²": 3.75, "highest_filled_level_eV": -3.17, "dipole_D": 1.27, "starts_tried": 23}, {"distance_Å": 0.15, "screening": 0.404, "electrons": "13 σ, 12 π, 2 δ", "spin": 3, "S²": 3.75, "highest_filled_level_eV": -2.7, "dipole_D": 1.12, "spin_in_other_methods": {"Hartree–Fock": 1}, "next_configuration_eV": 0.82, "starts_tried": 16}, {"distance_Å": 0.2, "screening": 0.321, "electrons": "13 σ, 12 π, 2 δ", "spin": 1, "S²": 1.39, "highest_filled_level_eV": -3.96, "dipole_D": 1.75, "spin_in_other_methods": {"Hartree–Fock": 3, "MP2": 3, "CCSD(T)": 3}, "next_configuration_eV": 0.14, "starts_tried": 18}, {"distance_Å": 0.25, "screening": 0.254, "electrons": "14 σ, 12 π, 1 δ", "spin": 1, "S²": 0.75, "highest_filled_level_eV": -4.62, "dipole_D": 2.21, "spin_in_other_methods": {"LDA": 3}, "next_configuration_eV": 0.04, "starts_tried": 17}, {"distance_Å": 0.3, "screening": 0.201, "electrons": "14 σ, 12 π, 1 δ", "spin": 1, "S²": 0.75, "highest_filled_level_eV": -4.6, "dipole_D": 2.09, "next_configuration_eV": 0.37, "starts_tried": 11}, {"distance_Å": 0.35, "screening": 0.161, "electrons": "14 σ, 12 π, 1 δ", "spin": 1, "S²": 0.75, "highest_filled_level_eV": -4.64, "dipole_D": 2.04, "next_configuration_eV": 0.94, "starts_tried": 11}, {"distance_Å": 0.4, "screening": 0.131, "electrons": "14 σ, 12 π, 1 δ", "spin": 1, "S²": 0.75, "highest_filled_level_eV": -4.64, "dipole_D": 2.04, "starts_tried": 11}, {"distance_Å": 0.45, "screening": 0.108, "electrons": "14 σ, 12 π, 1 δ", "spin": 1, "S²": 0.75, "highest_filled_level_eV": -3.87, "dipole_D": 2.07, "starts_tried": 11}, {"distance_Å": 0.5, "screening": 0.0912, "electrons": "14 σ, 12 π, 1 δ", "spin": 1, "S²": 0.75, "highest_filled_level_eV": -3.27, "dipole_D": 2.18, "starts_tried": 8}, {"distance_Å": 0.6, "screening": 0.0654, "electrons": "14 σ, 12 π, 1 δ", "spin": 1, "S²": 0.75, "highest_filled_level_eV": -2.7, "dipole_D": 2.6, "starts_tried": 8}, {"distance_Å": 0.7, "screening": 0.0457, "electrons": "14 σ, 12 π, 1 δ", "spin": 1, "S²": 0.76, "highest_filled_level_eV": -2.71, "dipole_D": 3.06, "starts_tried": 8}, {"distance_Å": 0.8, "screening": 0.0308, "electrons": "14 σ, 12 π, 1 δ", "spin": 1, "S²": 0.76, "highest_filled_level_eV": -2.98, "dipole_D": 3.43, "starts_tried": 8}, {"distance_Å": 0.9, "screening": 0.0206, "electrons": "14 σ, 12 π, 1 δ", "spin": 1, "S²": 0.76, "highest_filled_level_eV": -3.33, "dipole_D": 3.68, "starts_tried": 12}, {"distance_Å": 1.0, "screening": 0.014, "electrons": "14 σ, 12 π, 1 δ", "spin": 1, "S²": 0.78, "highest_filled_level_eV": -3.7, "dipole_D": 3.81, "starts_tried": 19}, {"distance_Å": 1.1, "screening": 0.00993, "electrons": "14 σ, 12 π, 1 δ", "spin": 1, "S²": 0.8, "highest_filled_level_eV": -4.07, "dipole_D": 3.82, "next_configuration_eV": 0.99, "starts_tried": 15}, {"distance_Å": 1.2, "screening": 0.0075, "electrons": "14 σ, 12 π, 1 δ", "spin": 1, "S²": 0.83, "highest_filled_level_eV": -4.41, "dipole_D": 3.68, "next_configuration_eV": 0.52, "starts_tried": 17}, {"distance_Å": 1.3, "screening": 0.00595, "electrons": "15 σ, 11 π, 1 δ", "spin": 3, "S²": 3.92, "highest_filled_level_eV": -4.69, "dipole_D": 2.84, "spin_in_other_methods": {"LDA": 1, "PBE0": 1, "ωB97M-V": 1, "Hartree–Fock": 5, "MP2": 1, "CCSD(T)": 1}, "next_configuration_eV": 0.03, "starts_tried": 24}, {"distance_Å": 1.4, "screening": 0.00431, "electrons": "15 σ, 11 π, 1 δ", "spin": 3, "S²": 3.97, "highest_filled_level_eV": -4.24, "dipole_D": 3.17, "spin_in_other_methods": {"LDA": 1, "Hartree–Fock": 5, "MP2": 5}, "next_configuration_eV": 0.15, "starts_tried": 21}, {"distance_Å": 1.5, "screening": 0.00298, "electrons": "15 σ, 10 π, 2 δ", "spin": 5, "S²": 8.99, "highest_filled_level_eV": -3.39, "dipole_D": 3.72, "spin_in_other_methods": {"LDA": 3, "ωB97M-V": 3, "MP2": 1, "CCSD(T)": 3}, "next_configuration_eV": 0.05, "starts_tried": 22}, {"distance_Å": 1.6, "screening": 0.00181, "electrons": "15 σ, 10 π, 2 δ", "spin": 5, "S²": 9.02, "highest_filled_level_eV": -3.27, "dipole_D": 3.68, "next_configuration_eV": 0.21, "starts_tried": 20}, {"distance_Å": 1.8, "screening": 0.000178, "electrons": "15 σ, 10 π, 2 δ", "spin": 5, "S²": 9.06, "highest_filled_level_eV": -3.09, "dipole_D": 3.38, "next_configuration_eV": 0.12, "starts_tried": 22}, {"distance_Å": 2.0, "screening": -0.00103, "electrons": "16 σ, 10 π, 1 δ", "spin": 5, "S²": 8.77, "highest_filled_level_eV": -4.04, "dipole_D": 1.79, "next_configuration_eV": 0.24, "starts_tried": 22}]}, "convergence_with_the_basis": [{"distance_Å": 0.15, "r²SCAN_eV": {"double_zeta": 3575.1, "triple_zeta": 3568.3, "quadruple_zeta": 3567.7}, "triple_over_quadruple_in_%": 0.0}, {"distance_Å": 0.45, "r²SCAN_eV": {"double_zeta": 322.4, "triple_zeta": 319.1, "quadruple_zeta": 319.0}, "triple_over_quadruple_in_%": 0.0}, {"distance_Å": 0.9, "r²SCAN_eV": {"double_zeta": 30.57, "triple_zeta": 30.33, "quadruple_zeta": 30.3}, "triple_over_quadruple_in_%": 0.1}, {"distance_Å": 1.5, "r²SCAN_eV": {"double_zeta": 2.622, "triple_zeta": 2.636, "quadruple_zeta": 2.633}, "triple_over_quadruple_in_%": 0.1}], "against_VASP": {"about": "How close VASP's PAW files can come. These are other runs than those above: r²SCAN without spin and with Fermi smearing of 0.3 eV, for the pair and its atoms, so that both codes treat spin and occupations alike. The values are free energies. VASP had its PBE-made files, a cubic box of 11 Å and the stated cutoff. Its error is against PySCF with all electrons, and includes those of its frozen cores, its overlapping spheres, its cutoff and its box, and that of PySCF's basis. The box's reached 3.5% in tests with Cs, at 3 eV. VASP's error is given as a percentage only where the all-electron repulsion is over 3 eV. A null is a run that didn't converge or finish, as VASP's may not where its spheres overlap far.", "values": [{"distance_Å": 0.5, "all_electrons_eV": 239.5, "VASP_eV": {"Be and V at 400 eV": 98.9, "Be_sv and V_pv at 400 eV": 378.4, "Be_sv_GW and V_sv_GW at 900 eV": 350.2}, "error_in_%": {"Be and V at 400 eV": -58.7, "Be_sv and V_pv at 400 eV": 58.0, "Be_sv_GW and V_sv_GW at 900 eV": 46.2}}, {"distance_Å": 0.6, "all_electrons_eV": 142.3, "VASP_eV": {"Be and V at 400 eV": 62.83, "Be_sv and V_pv at 400 eV": 223.6, "Be_sv_GW and V_sv_GW at 900 eV": 184.8}, "error_in_%": {"Be and V at 400 eV": -55.8, "Be_sv and V_pv at 400 eV": 57.1, "Be_sv_GW and V_sv_GW at 900 eV": 29.9}}, {"distance_Å": 0.7, "all_electrons_eV": 84.21, "VASP_eV": {"Be and V at 400 eV": 40.73, "Be_sv and V_pv at 400 eV": 126.6, "Be_sv_GW and V_sv_GW at 900 eV": 97.79}, "error_in_%": {"Be and V at 400 eV": -51.6, "Be_sv and V_pv at 400 eV": 50.4, "Be_sv_GW and V_sv_GW at 900 eV": 16.1}}, {"distance_Å": 0.8, "all_electrons_eV": 48.85, "VASP_eV": {"Be and V at 400 eV": 26.77, "Be_sv and V_pv at 400 eV": 67.59, "Be_sv_GW and V_sv_GW at 900 eV": 53.0}, "error_in_%": {"Be and V at 400 eV": -45.2, "Be_sv and V_pv at 400 eV": 38.4, "Be_sv_GW and V_sv_GW at 900 eV": 8.5}}, {"distance_Å": 0.9, "all_electrons_eV": 28.15, "VASP_eV": {"Be and V at 400 eV": 17.83, "Be_sv and V_pv at 400 eV": 35.08, "Be_sv_GW and V_sv_GW at 900 eV": 29.46}, "error_in_%": {"Be and V at 400 eV": -36.7, "Be_sv and V_pv at 400 eV": 24.6, "Be_sv_GW and V_sv_GW at 900 eV": 4.7}}, {"distance_Å": 1.0, "all_electrons_eV": 16.39, "VASP_eV": {"Be and V at 400 eV": 12.1, "Be_sv and V_pv at 400 eV": 18.67, "Be_sv_GW and V_sv_GW at 900 eV": 16.88}, "error_in_%": {"Be and V at 400 eV": -26.1, "Be_sv and V_pv at 400 eV": 13.9, "Be_sv_GW and V_sv_GW at 900 eV": 3.0}}, {"distance_Å": 1.1, "all_electrons_eV": 9.815, "VASP_eV": {"Be and V at 400 eV": 8.381, "Be_sv and V_pv at 400 eV": 10.69, "Be_sv_GW and V_sv_GW at 900 eV": 10.09}, "error_in_%": {"Be and V at 400 eV": -14.6, "Be_sv and V_pv at 400 eV": 8.9, "Be_sv_GW and V_sv_GW at 900 eV": 2.8}}, {"distance_Å": 1.2, "all_electrons_eV": 6.096, "VASP_eV": {"Be and V at 400 eV": 5.809, "Be_sv and V_pv at 400 eV": 6.61, "Be_sv_GW and V_sv_GW at 900 eV": 6.287}, "error_in_%": {"Be and V at 400 eV": -4.7, "Be_sv and V_pv at 400 eV": 8.4, "Be_sv_GW and V_sv_GW at 900 eV": 3.1}}, {"distance_Å": 1.3, "all_electrons_eV": 3.801, "VASP_eV": {"Be and V at 400 eV": 3.847, "Be_sv and V_pv at 400 eV": 4.155, "Be_sv_GW and V_sv_GW at 900 eV": 3.914}, "error_in_%": {"Be and V at 400 eV": 1.2, "Be_sv and V_pv at 400 eV": 9.3, "Be_sv_GW and V_sv_GW at 900 eV": 3.0}}, {"distance_Å": 1.4, "all_electrons_eV": 2.177, "VASP_eV": {"Be and V at 400 eV": 2.276, "Be_sv and V_pv at 400 eV": 2.402, "Be_sv_GW and V_sv_GW at 900 eV": 2.239}}, {"distance_Å": 1.5, "all_electrons_eV": 0.985, "VASP_eV": {"Be and V at 400 eV": 1.073, "Be_sv and V_pv at 400 eV": 1.113, "Be_sv_GW and V_sv_GW at 900 eV": 1.026}}, {"distance_Å": 1.6, "all_electrons_eV": 0.135, "VASP_eV": {"Be and V at 400 eV": 0.194, "Be_sv and V_pv at 400 eV": 0.216, "Be_sv_GW and V_sv_GW at 900 eV": 0.162}}]}, "notes_on_the_results": {"doubts": ["At 1.2 Å a coupled-cluster amplitude is over 0.25, so one determinant describes the pair poorly, and MP2 and CCSD(T) are less sure there."]}, "run_times": ["a free atom's levels in PySCF, in r²SCAN and then Hartree–Fock, to choose its frozen core, 2 runs (1 atoms): 2 to 5 s each on 16 vCPUs (AMD EPYC).", "all-electron runs of a free atom in PySCF: a search of its configurations in r²SCAN, and then LDA, PBE0, ωB97M-V, Hartree–Fock, MP2 and CCSD(T), 2 runs (1 atoms): 8 to 315 s each on 16 vCPUs (AMD EPYC).", "all-electron runs of the pair at each distance in PySCF: a search of its configurations in r²SCAN, and then LDA, PBE0, ωB97M-V, Hartree–Fock, MP2 and CCSD(T) (2 atoms): 1,805 s on 16 vCPUs (AMD EPYC).", "a search of the pair's configurations, in all-electron Hartree–Fock in PySCF (2 atoms): 290 s on 16 vCPUs (AMD EPYC).", "all-electron runs of a free atom in PySCF, from each high-spin filling of its s and d orbitals: r²SCAN, LDA, PBE0, ωB97M-V, Hartree–Fock, MP2 and CCSD(T) (1 atoms): 146 s on 16 vCPUs (AMD EPYC).", "a wider search of the pair's configurations, in all-electron r²SCAN in PySCF (2 atoms): 534 s on 16 vCPUs (AMD EPYC).", "all-electron r²SCAN single points without spin in PySCF, of the pair and its atoms (2 atoms): 45 s on 16 vCPUs (AMD EPYC)."]}